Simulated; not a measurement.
{"formula": "Na2ThUSe4", "space_group": "P2/m", "property": "magnetic ground state among collinear orders", "method": {"name": "r²SCAN+rVV10", "program": "dft", "known_error": "On compounds of Ce, Yb and the actinides in our tests, it told rightly whether a magnet has a net moment or is an antiferromagnet in 29 of 41, and gave moments to 30 of 43 that have no magnetic order. Its competing phases and elements may have used any of our builds. Put on one zero, their energies agreed within 0.13 meV per atom in nine of ten, but about one magnetic run in fifty ended in another state."}, "notes": ["The moments are spins alone, and a site's is that within a sphere whose radius is about 0.4 of its atom's shortest bond.", "The values with spin–orbit coupling rest on a further run, with no atom moved and the spins started along c. All the others leave it out. A small change in an actinide's spin doesn't show that the coupling matters little.", "A partly filled 5f shell has several states in r²SCAN, and a calculation can end in one that is up to 0.1 eV per atom above the lowest, with another gap and another ranking of the magnetic orders. In our tests, r²SCAN's volumes for metals with moments on uranium ran from 4% too small to 7% too large.", "The moments on uranium are the spins alone, without the orbital moment, which opposes the spin and is usually as large or larger. The real moments on uranium, and their order, may be quite different, and in many such metals they vanish.", "DFT can miss strong correlation in the 5f bands of uranium, so the real states at the Fermi level may be quite different.", "r²SCAN+rVV10 can give a metal moments that are too large, or that the real one lacks, and can choose the wrong order."], "caution": "Some of these results are doubtful; see the notes after them.", "values": {"magnetic_order": "antiferromagnetic", "kind_of_order_is_decided_in_this_method": true, "net_moment_μB_per_formula_unit": 0.0, "site_moments_μB": {"U": [2.63, -2.63]}, "with_spin_orbit": {"sizes_of_spin_moments_μB": {"U": 2.49}}, "without_it_on_the_same_k_points": {"sizes_of_spin_moments_μB": {"U": 2.63}}, "list_of_orders": [{"order": "the ground state's order (spins opposed in none of the U–U pairs at 4.16 Å, all at 7.20 Å and all at 7.42 Å)", "energy_meV_per_magnetic_atom": -12.2}, {"order": "spins opposed in none of the U–U pairs at 4.16 Å, all at 7.20 Å and none at 7.42 Å", "energy_meV_per_magnetic_atom": -9.8}, {"order": "spins opposed in none of the U–U pairs at 4.16 Å, none at 7.20 Å and all at 7.42 Å", "energy_meV_per_magnetic_atom": -8.7}, {"order": "parallel spins", "energy_meV_per_magnetic_atom": 0}, {"order": "spins opposed in all of the U–U pairs at 4.16 Å, none at 7.20 Å and none at 7.42 Å", "energy_meV_per_magnetic_atom": 29}]}, "structure": {"cell": {"a": 7.168, "b": 4.159, "c": 7.433, "beta": 108.98}, "sites": [["Na", "1a", 0, 0, 0], ["Na", "1e", 0.5, 0.5, 0], ["Th", "1f", 0, 0.5, 0.5], ["U", "1g", 0.5, 0, 0.5], ["Se", "2m", 0.2476, 0, 0.7464], ["Se", "2n", 0.2513, 0.5, 0.2551]], "relaxed_in": "r²SCAN+rVV10", "starting_structure": "a calculated one from the Alexandria database"}, "ground_state": {"method": "r²SCAN+rVV10", "program": "dft", "energy_above_hull_meV_per_atom": 37}, "notes_on_the_results": {"notes": ["By their coarse meshes of k-points, the list's energies can be several meV off.", "Spins are parallel out to 4.16 Å, and opposed in all of the U–U pairs at 7.17 Å and in all at 7.43 Å. The spins form alternating (1 0 −1) layers, 5.9 Å apart.", "This is the lowest state found from nine collinear starts. The list's distances and energies, per U, are from rougher runs with fewer k-points, on the structure relaxed from parallel spins. With the two compared states relaxed and with the full k-points, this state lies 13.1 meV per U below parallel spins. The list leaves out further states, from +30 up."]}}